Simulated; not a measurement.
{"formula": "Ba2ZnS3", "space_group": "Pnma", "property": "surface energy and band edges", "of": {"face": "(0 1 3)", "termination": "Zn, with Ba at 0.33 Å beneath it as cut"}, "method": {"name": "r²SCAN+rVV10 on a slab, with HSE06 for the band edges that are marked so", "program": "dft", "known_error": "In our tests on ten faces, ionisation energies were on average 0.4 eV off in HSE06 and 0.8 in r²SCAN, and up to 1.1 and 1.7 too low (MgO), and seven faces' affinities 0.3 and 0.4 eV off on average, and up to 0.9 and 1.2; the surface energy is untested."}, "notes": ["Those differ slightly, which adds to the error of any difference between the runs, and can by itself fail a check.", "The cut breaks 11.2 Ba–S (3.14 to 3.24 Å) and 1.9 Zn–S (2.44 Å) bonds per nm², for the two new faces together.", "The slab is bare and stoichiometric. A learned potential (PET-OMat) chose its cut and starting positions, from which r²SCAN+rVV10 relaxed it, with its middle held. A reconstruction may have been missed.", "The remaining notes are on the crystal's structure and ground state.", "The gap in r²SCAN+rVV10 is typically 20 to 30% too narrow, by our tests."], "structure": {"cell": {"a": 12.024, "b": 4.188, "c": 12.596}, "sites": [["Ba", "4c", 0.0114, 0.25, 0.1741], ["Ba", "4c", 0.1732, 0.25, 0.5184], ["Zn", "4c", 0.2551, 0.25, 0.804], ["S", "4c", 0.1354, 0.25, 0.9474], ["S", "4c", 0.2759, 0.25, 0.2091], ["S", "4c", 0.44, 0.25, 0.8602]], "relaxed_in": "r²SCAN+rVV10", "starting_structure": "a measured one from the Crystallography Open Database", "slab": {"atoms": 144, "thickness_A": 17.8, "surface_cell": {"a": 12.02, "b": 17.79, "gamma": 90.0}}}, "values": {"surface_energy_J_per_m2": 0.53, "ionisation_energy_eV": 4.49, "electron_affinity_eV": 2.2, "ionisation_energy_hse06_eV": 4.82, "electron_affinity_hse06_eV": 1.91, "gap_at_face_eV": 2.28, "tensile_surface_stress_averaged_over_directions_N_per_m": 0.4, "outer_atoms_move_out_from_slab_middle_A": {"Zn": -0.4}}, "ground_state": {"method": "r²SCAN+rVV10", "program": "dft", "energy_above_hull_meV_per_atom": 0, "magnetic_order": "none"}, "run_times": {"this_property": ["The learned potential PET-OMat, first guess at the structure, which DFT may not use (24 atoms): 7 s on 4 vCPUs (Intel Xeon).", "The learned potential PET-OMat, screening and relaxations of candidate slabs, 3 runs (at most 128 atoms): from 30 s (1 face) to 3.5 min (14 faces) on 16 vCPUs (Intel Xeon), summing to 4.9 min.", "r²SCAN+rVV10 relaxation in a fixed cell, 8 runs (cell with vacuum): from 20 s (24 atoms, 8 k-points, 5 steps) to 2.1 min (48 atoms, 8 k-points, 5 steps) on 16 vCPUs, summing to 8.1 min.", "r²SCAN+rVV10 single point, 9 runs: from 14 s (24 atoms, 36 k-points) to 2.7 min (144 atoms, 4 k-points, cell with vacuum) on 16 vCPUs (AMD EPYC), summing to 7.3 min.", "r²SCAN+rVV10 single point, 6 runs (24 atoms): from 16 s (3 k-points, cell with vacuum) to 51 s (10 k-points, cell with vacuum) on 4 vCPUs (AMD EPYC), summing to 2.6 min.", "r²SCAN+rVV10 single point with band energies, 4 runs (cell with vacuum): from 67 s (48 atoms, 10 k-points, bands at 21 k-points) to 18 min (144 atoms, 4 k-points, bands at 12 k-points) on 16 vCPUs, summing to 22 min.", "r²SCAN+rVV10 single point with band energies, 2 runs (24 atoms, bands at 1 k-point): 18 s (12 k-points) and 27 s (24 k-points) on 4 vCPUs (AMD EPYC).", "HSE06 single point (24 atoms, 24 k-points): 36 s on 32 vCPUs (AMD EPYC).", "HSE06 single point (96 atoms, 1 k-point, cell with vacuum): 13 min on 32 vCPUs (AMD EPYC).", "HSE06 single point, 3 runs (24 atoms, 3 k-points, cell with vacuum): 1.8 to 2.3 min each on 16 vCPUs (AMD EPYC), summing to 6.0 min.", "Together these used 20 vCPU-hours.", "These runs were for 4 cuts of its faces together."]}}